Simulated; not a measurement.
{"formula": "FeVO4", "space_group": "P2/c", "property": "Bader charges", "method": {"name": "r²SCAN+U (U = 2.5 eV on Fe and 1 eV on V), with Bader's analysis of the density", "program": "our DFT code", "known_error": "In our tests on over 100 crystals, our DFT code's and VASP's mean charges of an element differed by 0.01 e in the median, and by about 0.3 e at most, in perchlorates, where our DFT code's match a calculation with all the electrons."}, "notes": ["A Bader charge is not an oxidation state: in a salt it's usually smaller, and in an alloy it also counts how the atoms share the space.", "Our own script averages the atoms' charges, and gives any maximum of the density on a bond between two like atoms of a non-metal or metalloid to those atoms.", "The remaining notes are on the crystal's structure and ground state.", "In our tests on oxides, the gap in r²SCAN with a U missed measured ones by 0.5 eV on average, and was about as often too wide as too narrow.", "r²SCAN+U can choose the wrong magnetic order, or give one to a crystal that really has none."], "caution": "The crystal's structure or ground state is in some doubt; see the notes after the results.", "structure": {"cell": {"a": 4.504, "b": 5.512, "c": 4.796, "beta": 90.55}, "sites": [["Fe", "2e", 0, 0.1818, 0.25], ["V", "2f", 0.5, 0.6808, 0.25], ["O", "4g", 0.242, 0.124, 0.597], ["O", "4g", 0.28, 0.389, 0.0636]], "relaxed_in": "r²SCAN+U (U = 2.5 eV on Fe and 1 eV on V)", "starting_structure": "a calculated one from the Open Quantum Materials Database"}, "values": {"mean_charges_e": {"Fe": 1.98, "V": 2.39, "O": -1.09}, "mean_basin_volumes_Å3": {"Fe": 7.6, "V": 6.3, "O": 11.4}}, "ground_state": {"method": "r²SCAN+U", "program": "our DFT code", "energy_above_hull_meV_per_atom": 31, "magnetic_order": "antiferromagnetic"}, "notes_on_the_results": {"notes": ["The remaining notes are on the crystal's structure and ground state.", "Another structure of this formula, a measured one (COD 1525160) in space group P-1, lies 30 meV per atom below the crystal."]}, "run_times": {"this_property": ["Our DFT code, r²SCAN+U single point with Bader charges (24 atoms, 168 k-points, spin-polarised): 30 s on 16 vCPUs (AMD EPYC)."]}}